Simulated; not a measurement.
{"formula": "Y4AlSi4", "space_group": "C2/m", "property": "electric field gradients and quadrupole couplings", "method": {"name": "r²SCAN", "program": "dft", "known_error": "In our tests on 74 crystals, 83 quadrupole couplings of various elements lay typically 10% from the measured ones, and within 25% four times in five, though small ones can be far off."}, "notes": ["The gradients are for atoms at rest. Vzz is the tensor's principal value of largest size. A coupling is the size of eQVzz/h, for the isotope's tabulated quadrupole moment Q (Stone, IAEA, INDC(NDS)-0833, 2021). A site's number counts its element's sites in the structure's order."], "caution": "Some of these results are doubtful; see the notes after them.", "structure": {"cell": {"a": 10.512, "b": 4.156, "c": 9.198, "beta": 109.98}, "sites": [["Y", "4i", 0.1072, 0, 0.3834], ["Y", "4i", 0.2487, 0, 0.842], ["Al", "2a", 0, 0, 0], ["Si", "4i", 0.3912, 0, 0.388], ["Si", "4i", 0.4597, 0, 0.1601]], "relaxed_in": "r²SCAN", "starting_structure": "a guess, made by putting other elements into another crystal's structure, and relaxing or resizing it with learned potentials"}, "values": {"sites": {"Y1": {"Vzz_1e21_V_per_m2": -0.98, "asymmetry": 0.46}, "Y2": {"Vzz_1e21_V_per_m2": 1.74, "asymmetry": 0.9}, "Al": {"Vzz_1e21_V_per_m2": -1.9, "asymmetry": 0.12, "Vzz_axis": "at 86° to its shortest bond (to Si)", "isotope": "27Al", "quadrupole_coupling_size_MHz": 6.73, "highest_NQR_line_MHz": 2.01}, "Si1": {"Vzz_1e21_V_per_m2": -2.8, "asymmetry": 0.57}, "Si2": {"Vzz_1e21_V_per_m2": 3.46, "asymmetry": 0.87}}}, "ground_state": {"method": "r²SCAN", "program": "dft", "energy_above_hull_meV_per_atom": 6, "magnetic_order": "none"}, "notes_on_the_results": {"notes": ["By Löwdin's projections, Al's p orbital along the axis of Vzz holds 0.94 electrons, and the two across it 0.67 each on average. These counts move charge from anions to cations, so they compare only between sites with like neighbours, and to about 0.03 electron. In our tests such counts followed large changes of a gradient, but not always those of about 10%.", "At Y1, Y2, Si1 and Si2, a coarser mesh of k-points may change the gradient by up to a quarter, or by 0.04 × 10²¹ V/m² where it is small.", "Where the asymmetry is near 1, Vzz's sign and axis say little."]}, "run_times": {"this_property": ["r²SCAN single point with electric field gradients, 2 runs (9 atoms): 12 s (1,080 k-points) and 17 s (2,304 k-points) on 16 vCPUs (AMD EPYC).", "r²SCAN single point (9 atoms, 480 k-points): 10 s on 16 vCPUs (AMD EPYC).", "Together these used 10 vCPU-minutes."]}}